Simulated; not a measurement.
{"title": "SiF₂ leaving (*Si)SiF₃, on Si(100)-(2×1), with one F on each dimer atom (after 2 F₂)", "sort": "elimination of a divalent product", "process": "chemical etching, by neutral molecules or atoms in a vacuum, with no ions, light or solvent", "equation": "(*Si)SiF₃ → *SiF + SiF₂(g)", "notation": "A star marks an atom that is bound to the rest of the solid, a dot a dangling bond, and (g) one molecule or atom in the gas.", "surface": "Si(100)-(2×1), with one F on each dimer atom. Ge took the place of one of the Si atoms that bind the reacting atom to the solid. The surface had already been through (*Ge)(*Si)(*SiF)SiF + F₂(g) → (*Ge)(*Si)SiF₂ + *SiF₂. Then came (*Ge)(*Si)SiF₂ + F₂(g) → (*Si)SiF₃ + *GeF. Each earlier step gave the lowest such product that a search found, whatever its barrier.", "series": [{"series": "A surface atom hands back one end group and leaves with two (the surface: Si(100)-(2×1), with one F on each dimer atom; the site: 1; the atom's end groups: F₃; the atom's bonds to the solid: 1; the earlier steps: 2 × F₂; the group that moves: F)", "what_changes": "the atom's replaced neighbours", "here": "1 Ge"}, {"series": "A surface atom hands back one end group and leaves with two (the surface: Si(100)-(2×1), with one X on each dimer atom; the site: 1; the atom's end groups: X₃; the atom's bonds to the solid: 1; the earlier steps: 2 × X₂; the atom's replaced neighbours: 1 Ge; the group that moves: X)", "what_changes": "the halogen X", "here": "F"}], "method": {"slab": "The slab was cut from the bulk crystal, with 7 atomic layers and an H-capped back. The lowest 2 layers and their H are held. For this record DFT relaxed all but the 32 held atoms of the slab's 84 (GeSi₅₅H₁₆F₁₂), in a periodic cell of 10.87 by 10.87 Å at 90° (1.18 nm²) that is 25 Å high.", "dft": "Plane-wave PAW DFT, with a cutoff of 570 eV (around which the plane waves fade out), a 2×2 mesh of k-points shifted from Γ by 0.5 and 0.5 of a step, Gaussian smearing of 0.01 eV and a dipole correction. Each gas is one molecule in a box, at the same cutoff. Structures were converged on r²SCAN+rVV10's own forces, to 0.03 eV/Å unless a doubt says otherwise, by our optimiser, in which a learned potential only chooses the next point. Each energy is then a single point with a search for lower electronic states, magnetic ones included. The values in HSE06-D3(BJ), rev-vdW-DF2, RPBE and ωB97M-V are such single points on r²SCAN+rVV10's structures, and not those methods' own minima or saddles. RPBE has no dispersion term, so can put a state that dispersion binds, as it does a large adsorbed molecule, far too high.", "search": "Paths were searched with the potential PET-MAD (PET-MAD-S 1.6, learned from r²SCAN without spin), with D3(BJ) added. From 3 choices of reacting atoms it relaxed 112 poses with the bonds half made, tried to climb from 16 of them to saddles, and drove the bonds from 10 other starts, and found 14 paths, repeats included. 3 of the lowest paths were then tried in DFT. The record gives the lowest, preferring those without side reactions. Each saddle has a negative curvature in DFT, and was followed down on both sides. A lower path, or another reaction altogether, may exist. Beside those counts, a second search from 40 new starts, with another learned potential, offered DFT no further path. The lowest product was also sought by a second search, from new starts.", "zero_point_terms": "They are harmonic, from the vibrations of 9 atoms at and around the reacting bonds, with all the others held.", "warnings": "The optimiser's points go through the program's interface for dynamics, which can warn of a trajectory's energy whenever the search jumps to an unrelated structure. A real change of electronic state at a given structure shows against its single point, and is then listed as a doubt."}, "known_errors": ["Against seven measured activation energies of eliminations from silanes, halodisilanes and germanes in the gas, r²SCAN+rVV10 with zero-point terms was off by 0.18 eV on average (8%), and missed our mark on the changes between like reactions (0.28 eV off, or about 100% of their mean size). On those molecules ωB97M-V (7%) and CCSD(T) (5%) met our marks. Taking SiF₂, SiCl₂, GeCl₂ or GeBr₂ out of a whole dimer on a perfect (100) terrace needed about twice the energy that their measured desorption temperatures imply (2.1 eV or 93% more, for an assumed prefactor of 10¹⁴ per second), which missed our mark, so a real face probably loses them by another route.", "In a random 44 steps with a whole barrier, a harder search from another seed moved that by a mean 0.04 eV (3%), and lowered no highest saddle by over 0.05 eV, but in two it found only a barrier 0.3 or 0.5 eV (5 or 48%) higher. Of eight with a partial or stray path, it lowered one by 1.05 eV (75% of those barriers' mean). Of 11 with no barrier, it gave a saddle in one. ", "Energies are electronic ones, extrapolated to no smearing, with no zero-point, thermal or entropy terms and no spin–orbit coupling. They hold for this slab and coverage, and the slab's size wasn't varied for this case.", "A surface that earlier steps prepared may not be in its lowest form. ", "The earlier steps leave the group in a pit, where its neighbours' new atoms can press on it, and its leaving relieves that strain. "], "reacting_bonds": {"mechanism_searched": "The reacting Si atom hands F to the Si atom below it, and leaves.", "site_and_mechanism": "directly", "bonds_to_form": ["Si41–F81"], "bonds_to_break": ["Si49–F81", "Si49–Si41"]}, "outcome": "Two saddles were found on the path. The step's largest rise is from the surface before the step to the products apart.", "values": [{"quantity": "barrier", "definition": "The energy of saddle 2 less that of the surface before the step. It's the path's largest rise from a minimum to a later saddle. The path itself starts 0.28 eV above the latter, and no barrier between those two was calculated. Each method takes its own largest such value, among the sound states that it calculated, so in rev-vdW-DF2, RPBE and ωB97M-V it's from the surface before the step to saddle 1.", "eV": {"r²SCAN+rVV10": 2.32, "HSE06-D3(BJ)": 2.29, "rev-vdW-DF2": 2.04, "RPBE": 1.99, "ωB97M-V": 2.25}, "agreement": "The slab's 4 methods with dispersion span 0.28 eV, or 12% of r²SCAN+rVV10's value.", "zero_point_term_to_add_eV": {"r²SCAN+rVV10": -0.05}}, {"quantity": "reverse barrier", "definition": "The energy of saddle 1 less that of intermediate 1. It's the largest such rise on the way back from the path's end. Each method takes its own largest such value, among the sound states that it calculated, so in HSE06-D3(BJ) it's from the path's end to saddle 2; and in rev-vdW-DF2, RPBE and ωB97M-V it's from the path's end to saddle 1.", "eV": {"r²SCAN+rVV10": 0.08, "HSE06-D3(BJ)": 0.13, "rev-vdW-DF2": 0.15, "RPBE": 0.25, "ωB97M-V": 0.24}, "agreement": "The slab's 4 methods with dispersion span 0.16 eV.", "zero_point_term_to_add_eV": {"r²SCAN+rVV10": -0.02}}, {"quantity": "largest rise", "definition": "Each method's own largest rise from one state to a later one, between the reactants and the products, among the states that it calculated. In r²SCAN+rVV10 it's from the surface before the step to the products apart.", "eV": {"r²SCAN+rVV10": 2.7, "HSE06-D3(BJ)": 2.59, "rev-vdW-DF2": 2.15, "RPBE": 2.01, "ωB97M-V": 2.34}, "agreement": "The slab's 4 methods with dispersion span 0.55 eV, or 20% of r²SCAN+rVV10's value.", "zero_point_term_to_add_eV": {"r²SCAN+rVV10": -0.09}}, {"quantity": "reaction energy", "definition": "The energy of the products apart less that of the surface before the step. It's negative where the step releases energy. The surface after was relaxed from this path's end, and may not be in its lowest form.", "eV": {"r²SCAN+rVV10": 2.7, "HSE06-D3(BJ)": 2.59, "rev-vdW-DF2": 2.15, "RPBE": 1.41, "ωB97M-V": 2.34}, "agreement": "The slab's 4 methods with dispersion agree on the sign, and span 0.55 eV, or 20% of r²SCAN+rVV10's value. RPBE, without dispersion, has the same sign as r²SCAN+rVV10.", "zero_point_term_to_add_eV": {"r²SCAN+rVV10": -0.09}}, {"quantity": "reaction energy before anything leaves", "definition": "The energy of the path's end less that of the surface before the step.", "eV": {"r²SCAN+rVV10": 2.26, "HSE06-D3(BJ)": 2.17, "rev-vdW-DF2": 1.89, "RPBE": 1.74, "ωB97M-V": 2.02}, "agreement": "The slab's 4 methods with dispersion agree on the sign, and span 0.37 eV, or 16% of r²SCAN+rVV10's value. RPBE, without dispersion, has the same sign as r²SCAN+rVV10.", "zero_point_term_to_add_eV": {"r²SCAN+rVV10": -0.05}}, {"quantity": "desorption energy of what leaves", "definition": "The energy of the products apart less that of the path's end. It includes the surface's relaxation afterwards, and no barrier to it was searched for.", "eV": {"r²SCAN+rVV10": 0.44, "HSE06-D3(BJ)": 0.43, "rev-vdW-DF2": 0.26, "RPBE": -0.33, "ωB97M-V": 0.33}, "agreement": "The slab's 4 methods with dispersion agree on the sign, and span 0.18 eV, or 41% of r²SCAN+rVV10's value. RPBE, without dispersion, has the opposite sign to r²SCAN+rVV10.", "zero_point_term_to_add_eV": {"r²SCAN+rVV10": -0.04}}], "rate_constants": {"about": "log₁₀ of rates in s⁻¹ over one saddle at one site, by harmonic transition-state theory. Each takes its method's energies, and r²SCAN+rVV10's quantum vibrations of the atoms that the zero-point terms cover, with those under 50 cm⁻¹ raised to that. The spread is that of the methods with dispersion. It isn't the whole error, since tunnelling, other paths, anharmonic motion and the other atoms' entropy are left out. None is given where a barrier is too low for the theory, or from a molecule that the method binds by under 3kT. They haven't been checked against measurements, and aren't rates of growth or etching.", "tables": [{"of": "From the surface before the step over saddle 2. The products lie above this saddle, so the whole step can be far slower. In RPBE and ωB97M-V another of the path's rises is larger, so there the step can be slower than this.", "rates": [{"celsius": 25, "log10_per_second": {"r²SCAN+rVV10": -25.7, "HSE06-D3(BJ)": -25.2, "rev-vdW-DF2": -20.5, "RPBE": -19.3, "ωB97M-V": -23.4}, "spread_in_decades": 5.2}, {"celsius": 250, "log10_per_second": {"r²SCAN+rVV10": -9.0, "HSE06-D3(BJ)": -8.7, "rev-vdW-DF2": -6.0, "RPBE": -5.4, "ωB97M-V": -7.7}, "spread_in_decades": 3.0}, {"celsius": 600, "log10_per_second": {"r²SCAN+rVV10": -0.1, "HSE06-D3(BJ)": 0.1, "rev-vdW-DF2": 1.7, "RPBE": 2.1, "ωB97M-V": 0.7}, "spread_in_decades": 1.8}]}, {"of": "Backwards from intermediate 1 over saddle 1. In HSE06-D3(BJ), rev-vdW-DF2 and ωB97M-V another of the path's rises is larger, so there the step can be slower than this.", "rates": [{"celsius": 25, "log10_per_second": {"r²SCAN+rVV10": 11.4, "HSE06-D3(BJ)": 11.3, "rev-vdW-DF2": 11.6, "RPBE": null, "ωB97M-V": 11.0}, "spread_in_decades": 0.6}, {"celsius": 250, "log10_per_second": {"r²SCAN+rVV10": 12.0, "HSE06-D3(BJ)": 11.9, "rev-vdW-DF2": null, "RPBE": null, "ωB97M-V": null}}, {"celsius": 600, "log10_per_second": {"r²SCAN+rVV10": 12.2, "HSE06-D3(BJ)": 12.2, "rev-vdW-DF2": null, "RPBE": null, "ωB97M-V": null}}]}]}, "notes": ["A separate search over sites and conformers found no product of this equation alone that lies more than 0.05 eV below this path's."], "states": {"about": "All of these are r²SCAN+rVV10's, unless a key names another method. An atom's number is its place in the cell, and a bonded neighbour is any atom within about 1.3 times the sum of the covalent radii, which at a saddle can be a mere contact. Energies count from the surface before the step, with any arriving gas far away. An imaginary wavenumber is from DFT's curvature along a direction that the optimiser's model gave, so its size is a lower limit. Bader's charges are left out where their basins were doubtful, and on a slab with covalent bonds between like atoms, where their signs can mislead. Löwdin's are on another scale, and are too positive by the electrons that their orbitals miss, as their mean shows. A slab's gap and edges are those of the whole thin slab at its k-points, surface states and underside included, so they aren't the material's own. Those points omit Γ, so they can overstate even the slab's gap, and serve only to compare states. Where a molecule has no bound empty level, its LUMO is a state of its box. The dipole is the whole cell's, and is positive where its positive end is on top.", "in_order": [{"state": "the surface before the step", "is": "a minimum", "energy_eV": 0.0, "lengths_Å": {"Si41–F81": 3.41, "Si49–F81": 1.6, "Si49–Si41": 2.33}, "bonded_neighbours_Å": {"Si41": "Si49 2.33, Si50 2.35, Si34 2.36, Si37 2.36", "Si49": "F73 1.57, F81 1.60, F83 1.60, Si41 2.33", "F81": "Si49 1.60"}, "loewdin_charges_e": {"Si41": -0.1, "Si49": 1.7, "F81": -0.47, "mean of all atoms": 0.05}, "gap_eV": {"r²SCAN+rVV10": 1.62, "HSE06-D3(BJ)": 2.08}, "band_edges_from_the_vacuum_eV": {"r²SCAN+rVV10": {"highest_filled": -6.91, "lowest_empty": -5.29}, "HSE06-D3(BJ)": {"highest_filled": -7.3, "lowest_empty": -5.23}}, "dipole_e_Å": -1.1}, {"state": "the path's start", "is": "a minimum", "energy_eV": 0.28, "lengths_Å": {"Si41–F81": 3.43, "Si49–F81": 1.57, "Si49–Si41": 2.35}}, {"state": "saddle 1", "is": "a saddle", "energy_eV": 2.26, "lengths_Å": {"Si41–F81": 1.82, "Si49–F81": 2.24, "Si49–Si41": 2.32}, "angles_deg": {"Si49–F81–Si41": 69, "Si49–Si41–F81": 64}, "imaginary_wavenumber_per_cm": 178, "bonded_neighbours_Å": {"Si41": "F81 1.82, Si49 2.32, Si50 2.33, Si34 2.41, Si37 2.48", "Si49": "F73 1.57, F83 1.60, F82 1.88, F84 2.19, F81 2.24, Si41 2.32", "F81": "Si41 1.82, Si49 2.24"}, "loewdin_charges_e": {"Si41": 0.33, "Si49": 1.57, "F81": -0.51, "mean of all atoms": 0.05}, "gap_eV": {"r²SCAN+rVV10": 1.56, "HSE06-D3(BJ)": 2.0}, "dipole_e_Å": -1.03, "other_bonds_since_the_reactants": "Si49–F82 formed"}, {"state": "intermediate 1", "is": "a minimum", "energy_eV": 2.19, "lengths_Å": {"Si41–F81": 1.71, "Si49–F81": 2.81, "Si49–Si41": 2.33}, "bonded_neighbours_Å": {"Si41": "F81 1.71, Si50 2.33, Si49 2.33, Si34 2.39, Si37 2.66", "Si49": "F73 1.57, F83 1.62, F82 1.80, F84 1.97, Si41 2.33", "F81": "Si41 1.71"}, "loewdin_charges_e": {"Si41": 0.41, "Si49": 1.58, "F81": -0.52, "mean of all atoms": 0.05}, "gap_eV": {"r²SCAN+rVV10": 1.38, "HSE06-D3(BJ)": 1.8}, "dipole_e_Å": -1.02, "other_bonds_since_the_reactants": "Si49–F82 formed"}, {"state": "saddle 2", "is": "a saddle", "energy_eV": 2.32, "lengths_Å": {"Si41–F81": 1.65, "Si49–F81": 2.7, "Si49–Si41": 2.87}, "angles_deg": {"Si49–F81–Si41": 79, "Si49–Si41–F81": 67}, "imaginary_wavenumber_per_cm": 52, "bonded_neighbours_Å": {"Si41": "F81 1.65, Si50 2.33, Si34 2.40, Si37 2.43, Si49 2.87", "Si49": "F73 1.58, F83 1.59, F82 2.02, Si41 2.87", "F81": "Si41 1.65"}, "loewdin_charges_e": {"Si41": 0.59, "Si49": 1.29, "F81": -0.47, "mean of all atoms": 0.05}, "gap_eV": {"r²SCAN+rVV10": 1.65, "HSE06-D3(BJ)": 2.1}, "dipole_e_Å": -1.01, "other_bonds_since_the_reactants": "Si49–F82 formed"}, {"state": "the path's end", "is": "a minimum", "energy_eV": 2.26, "lengths_Å": {"Si41–F81": 1.62, "Si49–F81": 2.98, "Si49–Si41": 3.46}, "bonded_neighbours_Å": {"Si41": "F81 1.62, Si34 2.35, Si50 2.35, Si37 2.41", "Si49": "F73 1.58, F83 1.59, F82 2.24", "F81": "Si41 1.62"}, "loewdin_charges_e": {"Si41": 0.64, "Si49": 1.2, "F81": -0.46, "mean of all atoms": 0.05}, "gap_eV": {"r²SCAN+rVV10": 1.62, "HSE06-D3(BJ)": 2.08}, "dipole_e_Å": -1.06, "other_bonds_since_the_reactants": "Si49–F82 formed"}, {"state": "the surface after the step", "is": "a minimum", "lengths_Å": {"Si41–F81": 1.61}, "bonded_neighbours_Å": {"Si41": "F81 1.61, Si34 2.35, Si50 2.35, Si37 2.41", "F81": "Si41 1.61"}, "loewdin_charges_e": {"Si41": 0.68, "F81": -0.46, "mean of all atoms": 0.04}, "gap_eV": {"r²SCAN+rVV10": 1.55, "HSE06-D3(BJ)": 2.02}, "band_edges_from_the_vacuum_eV": {"r²SCAN+rVV10": {"highest_filled": -6.81, "lowest_empty": -5.26}, "HSE06-D3(BJ)": {"highest_filled": -7.19, "lowest_empty": -5.17}}, "dipole_e_Å": -1.03}, {"state": "the leaving gas", "is": "a molecule of SiF₂", "bonded_neighbours_Å": {"Si49": "F83 1.60, F73 1.60"}, "loewdin_charges_e": {"Si49": 1.11, "mean of all atoms": 0.06}, "homo_lumo_gap_eV": {"r²SCAN+rVV10": 4.47, "HSE06-D3(BJ)": 5.38}}]}, "structures": {"about": "Positions in Å of the reacting groups and the atoms that hold them, with the vacuum along +z. The minima and saddles are r²SCAN+rVV10's. The slab is periodic in its plane, so two bonded atoms may be printed a cell apart.", "the path's start": "Si34 2.74 8.13 12.48; Si37 5.42 5.41 12.36; Si41 4.19 6.80 13.79; Si49 3.44 5.55 15.63; Si50 6.01 7.74 14.93; F73 3.25 3.95 15.53; F81 2.58 6.22 16.76; F82 5.30 2.80 16.58; F83 4.90 5.50 16.35; F84 1.70 5.45 14.63", "saddle 1": "Si34 2.74 8.11 12.51; Si37 5.33 5.54 12.43; Si41 4.10 6.91 14.10; Si49 3.82 5.54 15.94; Si50 6.09 7.77 14.97; F73 2.71 5.40 17.04; F81 3.08 7.59 15.44; F82 4.10 3.69 15.72; F83 5.14 5.64 16.84; F84 2.08 5.04 14.70", "saddle 2": "Si34 2.79 8.18 12.43; Si37 5.29 5.44 12.47; Si41 4.09 6.91 13.99; Si49 4.50 5.36 16.37; Si50 6.04 7.74 14.97; F73 3.15 5.23 17.17; F81 2.85 7.05 15.06; F82 4.61 3.36 16.17; F83 5.61 5.31 17.50; F84 2.74 4.61 14.49", "the path's end": "Si34 2.76 8.25 12.37; Si37 5.28 5.42 12.44; Si41 4.09 6.99 13.83; Si49 4.75 5.38 16.82; Si50 6.00 7.72 14.99; F73 3.27 5.25 17.37; F81 2.92 6.79 14.93; F82 4.73 3.20 16.30; F83 5.63 5.03 18.09; F84 2.87 4.38 14.57"}, "run_times": ["r²SCAN+rVV10 relaxation, with the learned potential PET-MAD choosing the steps, 13 runs (80 to 84 atoms): 34 to 93 s each on 16 vCPUs (AMD EPYC, Intel Xeon).", "r²SCAN+rVV10 single point, with a search for lower electronic states, 18 runs (80 to 84 atoms): 53 to 125 s each on 16 vCPUs (AMD EPYC, Intel Xeon).", "search for the lowest product with the learned potential PET-MAD and D3(BJ), 3 runs (82 to 84 atoms): 177 to 468 s each on 16 vCPUs (AMD EPYC).", "r²SCAN+rVV10 relaxation of a molecule in the DFT code, with the learned potential PET-MAD choosing the steps, 2 runs (2 to 3 atoms): 15 to 16 s each on 8 vCPUs (AMD EPYC).", "r²SCAN+rVV10 single point of a molecule in the DFT code, with a search for lower electronic states, 2 runs (2 to 3 atoms): 18 to 24 s each on 8 vCPUs (AMD EPYC).", "relaxations with the learned potential PET-MAD and D3(BJ) (84 atoms): 234 s on 8 vCPUs (AMD EPYC).", "search for the step's paths with the learned potential PET-MAD and D3(BJ) (84 atoms): 2,694 s on 16 vCPUs (AMD EPYC).", "starts for a second search with the learned potential PET-MAD and D3(BJ) (84 atoms): 377 s on 8 vCPUs (AMD EPYC).", "searches for saddles and their ends with a learned potential, and not DFT (84 atoms): 55 s on one shared H100.", "r²SCAN+rVV10 search for saddles and their ends in the DFT code, with the learned potential PET-MAD choosing the steps (84 atoms): 1,246 s on 16 vCPUs (AMD EPYC).", "first guesses at the step's saddles with the learned potential PET-MAD and D3(BJ) (84 atoms): 399 s on 16 vCPUs (AMD EPYC).", "relaxations with a learned potential, and not DFT (81 atoms): 9 s on one shared H100.", "checks of the proposed structures with the learned potential PET-MAD and D3(BJ) (84 atoms): 31 s on 8 vCPUs (AMD EPYC).", "rev-vdW-DF2 single point of a molecule in the DFT code, with a search for lower electronic states (3 atoms): 11 s on 8 vCPUs (AMD EPYC).", "RPBE single point of a molecule in the DFT code, with a search for lower electronic states (3 atoms): 8 s on 8 vCPUs (AMD EPYC).", "HSE06-D3(BJ) single point of a molecule in the DFT code, with a search for lower electronic states (3 atoms): 13 s on 8 vCPUs (AMD EPYC).", "ωB97M-V single point of a molecule in the DFT code, with a search for lower electronic states (3 atoms): 30 s on 8 vCPUs (AMD EPYC).", "rev-vdW-DF2 single point, with a search for lower electronic states, 2 runs (84 atoms): 39 to 52 s each on 16 vCPUs (AMD EPYC).", "RPBE single point, with a search for lower electronic states, 2 runs (84 atoms): 32 to 44 s each on 16 vCPUs (AMD EPYC).", "HSE06-D3(BJ) single point, with a search for lower electronic states, 2 runs (84 atoms): 14 s each on one H200.", "ωB97M-V single point, with a search for lower electronic states, 2 runs (84 atoms): 35 s each on one H200.", "rev-vdW-DF2 single points on 4 structures in the DFT code, with a search for lower electronic states (84 atoms): 236 s on 16 vCPUs (AMD EPYC).", "RPBE single points on 4 structures in the DFT code, with a search for lower electronic states (84 atoms): 125 s on 16 vCPUs (AMD EPYC).", "HSE06-D3(BJ) single points on 4 structures in the DFT code, with a search for lower electronic states (84 atoms): 53 s on one H200.", "ωB97M-V single points on 4 structures in the DFT code, with a search for lower electronic states (84 atoms): 151 s on one H200.", "r²SCAN+rVV10 force constants by finite differences in the DFT code, 6 runs (81 to 84 atoms): 612 to 1,049 s each on 16 vCPUs (AMD EPYC 9755, Intel Xeon Platinum 8488C).", "r²SCAN+rVV10 force constants by finite differences in the DFT code (3 atoms): 43 s on 8 vCPUs (AMD EPYC)."]}